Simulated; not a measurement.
{"material": "amorphous LaAlO₃", "defect": "interstitial Ag", "method": "These results are calculated by density functional theory, in the hybrid HSE06 unless a key names another functional. The film is modelled by 6 periodic cells, with no surface, which were chosen from 8 for a low energy and a wide gap. First the learned potential PET-MAD-S 1.6 quenched them from the melt at about 60 K/ps, with springs to keep hot anions from pairing. r²SCAN then aged each by keeping whichever of over 100 local disturbances lowered it, and r²SCAN+rVV10 relaxed it to zero stress. Plain r²SCAN then relaxed its atoms once more. Each site is a random hollow of a cell. The film only relaxes about the defect, and isn't melted or annealed with it, so an impurity that was there during growth may be bonded otherwise. The search can move the defect by a bond or more, and to another place at each charge. Our plane-wave PAW DFT code relaxed each charge at fixed volume and spin, first in r²SCAN (500 eV) from distorted starts and from the neighbouring charges' structures, and then in HSE06 (450 eV) from the best of those, and at some sites also from the bond that two holes make in the cell with nothing added, at the k-point (¼, ¼, ¼), with Γ too for the band edges. Spin–orbit coupling and zero-point motion are left out. Charged cells have Kumagai and Oba's correction, and vertical levels that of Gake et al., both in our own code, with the film's dielectric constants from perturbation theory in r²SCAN, at Γ in one to three of its cells. A carrier that is trapped away from the defect gets a point charge of its own, even in a neutral cell. Where such a neutral has one pair and no spin, the defect's point charge is shifted by the dipole of the ions' moves. With a distant carrier the correction is rough, and can be off by more than the error stated below.", "known_error": "In our tests, mostly on vacancies, H and main-group guests in oxides and nitrides, a site's thermodynamic level in HSE06 moved by 0.05 eV in VASP at the same structures (root mean square), by 0.2 in a cell four times as large, and by 0.2 with 60% more starts, which moved a mean of six sites by 0.1. Most hardly moved, and a few by 1 eV or more. Those starts moved HSE06's vertical levels by 0.4 eV, and formation energies in both HSE06 and r²SCAN by 0.2, apart from two sites in Si₃N₄. Where we compared them, HSE06's gaps of such cells lay from about 1.5 eV under measured ones (SiO₂ and AlN) to about 1 over (Nb₂O₅), so whether a level near an edge is in a real film's gap isn't settled.", "check_against_measurements": "In HSE06, eleven vertical levels in amorphous oxides were 0.9 eV from measured absorption, photoemission and detrapping energies (root mean square), which misses our bar of 0.6, though an absorption also has the attraction that these leave out. The error in a change was 1.2 eV, against 2.1 for predicting none. HSE06's thermodynamic levels in two silicate glasses failed against redox potentials in melts: under 80% of pairs were in order, and changes were worse than predicting none. A melt compensates each charge and these cells don't, and the errors follow the defect's charge, by about 1 eV for each unit.", "definitions": "A level is the Fermi level at which two relaxed charges are equal in energy, whatever barrier lies between them. A vertical level keeps the atoms of its first charge, and has no attraction between electron and hole. Each method's edges are its own highest filled and lowest empty levels of the same cell with nothing added. They can be tail states, and they and the film's own traps can lie on the miscoordinated atoms that a fast quench leaves. U is the level at which a charge gains an electron less that at which it loses one. It is given only at sites where every carrier is on or beside the defect, and the spin on the Ag changes in both steps with no bond between anions made or broken, so its mean needn't be the difference of the mean levels. A carrier counts as spread if under about half of it lies in a sphere of 15 atoms' volume. So small a cell can't hold a shallow, hydrogen-like state. A state with no unpaired electron is spin-restricted. Each method has its own state of each charge, which is the lowest that it found before any correction, except that one with a spread carrier has to be 0.7 eV lower to count, and one with a carrier trapped elsewhere 0.5 eV. Charges that weren't tried can be lower, as the film itself can trap further carriers. A bond is any contact within 0.45 Å of the covalent radii's sum that no third atom bridges at over 80°. But two cations, or two anions, that have two N or O neighbours in common count as bonded only if they share a filled orbital near the gap. Formation energies have the Fermi level at the method's own valence edge, and exchange atoms with fcc Ag. They leave out what the glass itself gained, where undoing the defect shows a gain. If the Ag held all the change, its formal valence would be the charge. An atom's spin or share is that in its Voronoi cell. Where a state lists contacts between the film's cations, two that have an N or O neighbour in common appear only if they share a filled orbital near the gap. A real bond can be missing from that list.", "charges_tried": ["+3", "+2", "+1", "0", "−1"], "site": "5 of 6", "place_angstrom": [7.65, 6.01, 2.25], "the_host_cells_atoms_by_number_of_bonds_in_r2scan": {"Al": {"4": 17, "5": 4}, "La": {"5": 2, "6": 3, "7": 13, "8": 3}, "O": {"3": 23, "4": 38, "5": 2}}, "structure_before_relaxing_made_from_the_r2scan_host": {"lattice_angstrom": [[12.096, -0.073, 0.108], [-0.079, 11.02, -0.047], [0.104, -0.046, 11.244]], "positions_angstrom": {"Al1": [0.77, 8.32, 5.55], "Al2": [2.89, 8.77, 4.11], "Al3": [4.6, 5.72, 1.09], "Al4": [5.71, 1.34, 2.55], "Al5": [9.34, 0.6, 2.74], "Al6": [5.94, 9.63, 8.11], "Al7": [11.64, 0.06, 6.78], "Al8": [9.26, 5.46, 4.61], "Al9": [7.1, 4.08, 8.03], "Al10": [11.42, 5.72, 6.35], "Al11": [1.93, 6.3, 7.54], "Al12": [6.08, 7.78, 10.46], "Al13": [5.08, 6.49, 6.6], "Al14": [11.59, 6.5, 3.32], "Al15": [3.02, 8.82, 7.15], "Al16": [7.51, 5.33, 10.33], "Al17": [8.92, 10.6, 7.87], "Al18": [7.37, 9.77, 1.69], "Al19": [12.08, 1.27, 9.54], "Al20": [9.85, -0.16, 10.96], "Al21": [2.77, 9.16, 10.23], "La22": [2.31, 1.0, 4.18], "La23": [10.64, 4.57, 9.66], "La24": [2.7, 2.01, 0.45], "La25": [9.86, 9.1, 4.39], "La26": [9.48, 7.28, 0.85], "La27": [8.74, 2.22, 5.39], "La28": [1.43, 6.04, 11.43], "La29": [11.6, 3.18, 2.11], "La30": [7.63, 3.83, 2.19], "La31": [2.76, 5.39, 3.71], "La32": [8.23, 7.25, 7.61], "La33": [3.66, 0.78, 8.26], "La34": [4.22, 4.38, 9.4], "La35": [6.47, 6.92, 3.92], "La36": [6.75, 1.45, 10.27], "La37": [4.19, 9.48, 1.5], "La38": [0.3, 10.07, 1.31], "La39": [5.9, 10.49, 5.09], "La40": [1.32, 3.11, 7.17], "La41": [5.02, 3.24, 5.57], "La42": [11.62, 8.39, 9.1], "O43": [11.49, 2.68, 8.63], "O44": [7.3, 10.29, 7.16], "O45": [4.6, 9.65, 7.0], "O46": [2.32, 9.49, 5.63], "O47": [11.35, 8.01, 2.48], "O48": [9.45, 2.34, 2.91], "O49": [8.75, 7.04, 5.16], "O50": [3.62, 3.14, 7.52], "O51": [7.16, 2.69, 7.01], "O52": [4.24, 8.27, 10.6], "O53": [6.11, 10.66, 2.53], "O54": [11.71, 9.58, 5.78], "O55": [2.76, 3.28, 4.66], "O56": [4.47, 2.16, 10.04], "O57": [4.62, 8.75, 3.91], "O58": [11.27, 0.91, 11.1], "O59": [-0.23, -0.1, 8.42], "O60": [3.54, 6.91, 1.84], "O61": [8.41, 5.06, 8.61], "O62": [12.29, 3.92, 11.41], "O63": [4.32, 0.97, 5.65], "O64": [11.53, 6.98, 5.07], "O65": [2.51, 9.65, 8.6], "O66": [7.77, 4.57, 4.43], "O67": [1.98, 5.44, 9.04], "O68": [6.65, 3.78, 9.73], "O69": [1.1, 1.65, 2.17], "O70": [12.77, 1.2, 6.09], "O71": [11.29, 6.51, 10.73], "O72": [5.56, -0.17, 9.3], "O73": [1.31, 8.35, 10.8], "O74": [10.83, -0.25, 2.89], "O75": [5.66, 6.04, -0.34], "O76": [2.19, 9.79, 2.88], "O77": [5.73, 5.24, 2.34], "O78": [1.04, 5.3, 6.37], "O79": [2.63, 10.62, 0.06], "O80": [8.4, 11.07, 4.15], "O81": [8.85, 0.26, 9.56], "O82": [6.43, 9.0, 0.47], "O83": [10.46, 9.27, 11.1], "O84": [8.1, 8.48, 2.64], "O85": [10.34, 4.51, 5.63], "O86": [10.87, 6.28, 7.9], "O87": [10.03, 5.63, 3.01], "O88": [1.72, 1.71, 9.43], "O89": [9.61, 9.0, 7.96], "O90": [6.29, 7.61, 6.07], "O91": [1.84, 7.41, 4.37], "O92": [8.64, 4.79, 0.24], "O93": [3.54, 7.05, 7.26], "O94": [5.81, 5.16, 7.52], "O95": [4.0, 1.18, 2.36], "O96": [3.38, 4.54, 0.5], "O97": [6.25, 8.08, 8.74], "O98": [9.91, 0.51, 6.69], "O99": [7.94, 7.06, 10.34], "O100": [1.18, 7.84, 7.22], "O101": [4.66, 5.67, 5.09], "O102": [8.62, 0.02, 1.17], "O103": [6.44, 2.14, 1.2], "O104": [12.73, 5.33, 2.68], "O105": [6.43, 2.05, 4.0], "Ag106": [7.65, 6.01, 2.25]}}, "gap_in_hse06_ev": 5.19, "gap_in_r2scan_ev": 4.09, "levels": [{"charges": "+3/+2", "above_valence_edge_in_hse06_ev": 0.48, "below_conduction_edge_in_hse06_ev": 4.72, "above_valence_edge_in_r2scan_ev": -0.13}, {"charges": "+2/+1", "above_valence_edge_in_hse06_ev": 0.63, "below_conduction_edge_in_hse06_ev": 4.56, "above_valence_edge_in_r2scan_ev": 0.06}, {"charges": "+1/0", "above_valence_edge_in_hse06_ev": 3.95, "below_conduction_edge_in_hse06_ev": 1.24, "above_valence_edge_in_r2scan_ev": 3.11}, {"charges": "0/−1", "above_valence_edge_in_hse06_ev": 3.4, "below_conduction_edge_in_hse06_ev": 1.79, "above_valence_edge_in_r2scan_ev": 2.61}, {"charges": "+1/−1", "above_valence_edge_in_hse06_ev": 3.68, "below_conduction_edge_in_hse06_ev": 1.52, "above_valence_edge_in_r2scan_ev": 2.86}], "vertical_levels": [{"from_charge": "+3", "to_charge": "+2", "above_valence_edge_in_hse06_ev": 1.99, "below_conduction_edge_in_hse06_ev": 3.21}, {"from_charge": "+2", "to_charge": "+3", "above_valence_edge_in_hse06_ev": -0.7, "below_conduction_edge_in_hse06_ev": 5.9, "notes_on_hse06": ["Here it lies within the valence band."]}, {"from_charge": "+2", "to_charge": "+1", "above_valence_edge_in_hse06_ev": 2.42, "below_conduction_edge_in_hse06_ev": 2.78}, {"from_charge": "+1", "to_charge": "0", "above_valence_edge_in_hse06_ev": 5.34, "below_conduction_edge_in_hse06_ev": -0.14, "notes_on_hse06": ["Here it lies within the conduction band."]}, {"from_charge": "0", "to_charge": "+1", "above_valence_edge_in_hse06_ev": 2.52, "below_conduction_edge_in_hse06_ev": 2.67}, {"from_charge": "0", "to_charge": "−1", "above_valence_edge_in_hse06_ev": 4.8, "below_conduction_edge_in_hse06_ev": 0.39}, {"from_charge": "−1", "to_charge": "0", "above_valence_edge_in_hse06_ev": 2.24, "below_conduction_edge_in_hse06_ev": 2.96}], "u_by_charge_in_hse06_ev": {"+2": 0.16, "+1": 3.32, "0": -0.55}, "states_in_hse06": [{"charge": "+3", "unpaired_electrons": 0, "carriers": "on or beside the defect", "lowest_of_the_charges_tried_at_fermi_levels": "below 0.48 eV", "formation_energy_in_r2scan_ev": 0.09, "correction_included_in_hse06_ev": 1.65, "bonds_of_the_added_Ag": "O at 1.97, O at 2.00, O at 2.01, O at 2.06 Å", "other_minima": [{"uncorrected_energy_over_this_in_hse06_ev": 0.34, "unpaired_electrons": 2}, {"uncorrected_energy_over_this_in_hse06_ev": 0.46, "unpaired_electrons": 0, "carriers": "some trapped elsewhere in the film"}], "unpaired_electrons_tried_in_either_method": [0, 2], "starts": {"HSE06": 3, "r²SCAN": 32}, "largest_force_ev_per_angstrom": 0.021, "relaxed_positions_of_atoms_that_moved_over_0.15_angstrom": {"Al3": [4.68, 5.24, 1.5], "Al4": [5.44, 1.51, 2.37], "Al5": [9.39, 0.43, 2.75], "Al6": [6.15, 9.05, 7.35], "Al8": [9.23, 5.62, 4.6], "Al12": [5.69, 9.14, 10.03], "Al13": [5.07, 6.46, 6.86], "Al16": [7.7, 4.72, 10.8], "Al17": [8.84, 10.43, 7.83], "Al18": [7.39, 9.86, 1.93], "Al19": [12.01, 1.2, 9.4], "Al21": [2.57, 9.35, 10.2], "La22": [2.15, 1.03, 4.18], "La23": [10.76, 4.42, 9.77], "La24": [2.39, 2.07, 0.34], "La25": [9.61, 9.19, 4.86], "La26": [9.68, 7.36, 1.03], "La27": [9.53, 2.64, 6.63], "La30": [7.75, 3.49, 2.55], "La31": [2.6, 5.21, 4.07], "La32": [8.38, 6.87, 7.79], "La33": [3.88, 0.8, 8.22], "La35": [6.18, 6.86, 3.96], "La36": [6.79, 1.39, 10.44], "La37": [4.05, 9.68, 1.54], "La39": [5.9, 10.84, 4.9], "O43": [11.24, 2.53, 8.38], "O44": [7.38, 10.18, 6.82], "O47": [11.79, 7.7, 2.09], "O48": [9.55, 2.13, 3.04], "O49": [8.81, 7.09, 5.42], "O50": [3.77, 3.19, 7.6], "O52": [4.12, 8.61, 10.59], "O53": [5.92, 10.84, 2.18], "O55": [2.56, 3.2, 4.97], "O57": [4.65, 8.91, 3.91], "O60": [4.86, 7.06, 1.7], "O61": [8.79, 4.44, 8.19], "O62": [12.44, 3.83, 11.39], "O65": [2.51, 9.85, 8.56], "O66": [7.65, 4.92, 4.32], "O68": [6.76, 3.68, 9.74], "O69": [0.9, 1.65, 2.21], "O70": [12.62, 1.27, 6.07], "O72": [5.65, -0.27, 9.48], "O74": [10.72, -0.63, 3.03], "O75": [6.31, 5.16, 0.74], "O77": [4.82, 4.7, 3.1], "O79": [2.34, 10.72, 0.11], "O80": [8.05, 10.58, 3.61], "O82": [6.53, 9.11, 0.32], "O84": [7.8, 8.19, 2.46], "O87": [10.07, 5.79, 3.04], "O88": [1.63, 1.76, 9.25], "O89": [9.51, 8.82, 7.92], "O90": [6.26, 7.62, 6.29], "O92": [8.96, 4.03, 0.32], "O93": [3.58, 7.13, 7.52], "O94": [5.98, 5.25, 7.75], "O95": [3.74, 1.26, 2.27], "O96": [3.34, 4.75, 0.53], "O97": [6.47, 8.19, 8.82], "O98": [9.89, 0.28, 6.62], "O99": [8.09, 6.44, 10.5], "O101": [4.54, 5.71, 5.41], "O103": [6.26, 2.43, 1.17], "O104": [12.77, 5.18, 2.78], "O105": [6.23, 2.02, 3.85], "Ag106": [6.45, 7.11, 0.47]}}, {"charge": "+2", "unpaired_electrons": 1, "carriers": "on or beside the defect", "lowest_of_the_charges_tried_at_fermi_levels": "above 0.48 eV and below 0.63 eV", "formation_energy_in_r2scan_ev": -0.03, "correction_included_in_hse06_ev": 0.87, "bonds_of_the_added_Ag": "O at 2.12, O at 2.15, O at 2.21, O at 2.31, O at 2.56 Å", "atoms_with_most_spin": [{"atom": "Ag106", "spin": 0.41}, {"atom": "O60", "spin": 0.2, "from_the_added_atom_angstrom": 2.2, "bonds": "Al at 1.80, Ag at 2.21, La at 2.56, La at 2.66 Å"}, {"atom": "O75", "spin": 0.15, "from_the_added_atom_angstrom": 2.1, "bonds": "Al at 1.77, Al at 1.79, Ag at 2.12, La at 2.75 Å"}, {"atom": "O82", "spin": 0.11, "from_the_added_atom_angstrom": 2.1, "bonds": "Al at 1.77, Al at 1.90, Ag at 2.15, La at 2.74 Å"}], "other_minima": [{"uncorrected_energy_over_this_in_hse06_ev": 0.1, "unpaired_electrons": 1}], "unpaired_electrons_tried_in_either_method": [1], "starts": {"HSE06": 2, "r²SCAN": 28}, "largest_force_ev_per_angstrom": 0.026, "relaxed_positions_of_atoms_that_moved_over_0.15_angstrom": {"Al3": [4.68, 5.23, 1.5], "Al4": [5.42, 1.48, 2.41], "Al5": [9.4, 0.45, 2.8], "Al6": [6.15, 9.05, 7.37], "Al8": [9.21, 5.62, 4.58], "Al9": [7.13, 3.93, 8.01], "Al12": [5.72, 9.2, 10.03], "Al13": [5.07, 6.45, 6.83], "Al16": [7.68, 4.71, 10.85], "Al17": [8.85, 10.42, 7.85], "Al18": [7.37, 9.9, 1.92], "Al19": [12.0, 1.23, 9.41], "Al21": [2.58, 9.36, 10.2], "La22": [2.14, 1.04, 4.17], "La24": [2.42, 2.05, 0.35], "La25": [9.62, 9.18, 4.88], "La26": [9.64, 7.35, 0.98], "La27": [9.51, 2.64, 6.55], "La29": [11.43, 3.2, 2.05], "La30": [7.69, 3.48, 2.53], "La31": [2.6, 5.21, 4.01], "La32": [8.37, 6.86, 7.82], "La33": [3.87, 0.8, 8.18], "La35": [6.14, 6.87, 3.91], "La36": [6.8, 1.38, 10.4], "La37": [4.08, 9.59, 1.56], "La39": [5.9, 10.83, 4.92], "O43": [11.23, 2.55, 8.38], "O44": [7.39, 10.16, 6.82], "O47": [11.75, 7.72, 2.09], "O48": [9.53, 2.15, 3.11], "O49": [8.83, 7.09, 5.42], "O50": [3.76, 3.2, 7.59], "O52": [4.15, 8.65, 10.57], "O53": [5.88, 10.8, 2.34], "O55": [2.54, 3.21, 4.96], "O57": [4.65, 8.89, 3.96], "O60": [4.7, 7.01, 1.8], "O61": [8.79, 4.4, 8.03], "O65": [2.52, 9.85, 8.56], "O66": [7.63, 4.93, 4.31], "O68": [6.8, 3.68, 9.71], "O69": [0.9, 1.68, 2.19], "O70": [12.62, 1.27, 6.08], "O74": [10.76, -0.59, 3.07], "O75": [6.33, 5.13, 0.8], "O77": [4.81, 4.58, 3.09], "O79": [2.36, 10.71, 0.14], "O80": [8.08, 10.58, 3.64], "O82": [6.51, 9.36, 0.31], "O84": [7.77, 8.22, 2.41], "O85": [10.39, 4.62, 5.53], "O87": [10.04, 5.8, 3.02], "O88": [1.62, 1.77, 9.26], "O89": [9.52, 8.82, 7.94], "O90": [6.27, 7.62, 6.3], "O92": [8.93, 3.96, 0.35], "O93": [3.59, 7.12, 7.5], "O94": [5.97, 5.22, 7.71], "O95": [3.72, 1.28, 2.28], "O96": [3.35, 4.7, 0.51], "O97": [6.49, 8.2, 8.85], "O98": [9.89, 0.28, 6.63], "O99": [8.24, 6.32, 10.39], "O101": [4.53, 5.72, 5.37], "O103": [6.27, 2.3, 1.17], "O104": [12.74, 5.18, 2.75], "O105": [6.23, 2.01, 3.87], "Ag106": [6.45, 7.21, 0.46]}}, {"charge": "+1", "unpaired_electrons": 0, "carriers": "on or beside the defect", "lowest_of_the_charges_tried_at_fermi_levels": "above 0.63 eV and below 3.68 eV", "formation_energy_in_r2scan_ev": 0.03, "correction_included_in_hse06_ev": 0.35, "bonds_of_the_added_Ag": "O at 2.16, O at 2.18, O at 2.42, La at 3.12 Å", "unpaired_electrons_tried_in_either_method": [0, 2], "starts": {"HSE06": 1, "r²SCAN": 21}, "largest_force_ev_per_angstrom": 0.033, "relaxed_positions_of_atoms_that_moved_over_0.15_angstrom": {"Al3": [4.57, 5.44, 1.25], "Al4": [5.39, 1.42, 2.41], "Al6": [6.16, 9.19, 7.51], "Al8": [9.34, 5.6, 4.56], "Al9": [7.15, 3.87, 7.92], "Al12": [5.75, 9.21, 10.03], "Al13": [5.1, 6.45, 6.81], "Al14": [11.76, 6.56, 3.35], "Al16": [7.53, 4.86, 10.7], "Al18": [7.31, 10.03, 1.88], "Al21": [2.58, 9.35, 10.19], "La22": [2.15, 1.13, 4.13], "La24": [2.43, 2.04, 0.37], "La25": [9.65, 9.24, 4.92], "La26": [9.7, 7.21, 0.93], "La27": [9.16, 2.72, 5.94], "La29": [11.45, 3.31, 2.16], "La30": [7.54, 3.57, 2.5], "La32": [8.34, 6.87, 7.75], "La33": [3.84, 0.78, 8.13], "La34": [4.33, 4.25, 9.51], "La35": [6.36, 6.93, 4.02], "La36": [6.79, 1.25, 10.36], "La37": [4.03, 9.38, 1.54], "La39": [5.84, 10.79, 4.94], "O44": [7.42, 10.2, 6.77], "O45": [4.61, 9.64, 6.84], "O47": [11.72, 7.8, 2.14], "O48": [9.46, 2.2, 3.26], "O51": [6.96, 2.51, 6.86], "O52": [4.17, 8.65, 10.51], "O53": [5.75, 10.73, 2.48], "O55": [2.67, 3.36, 4.76], "O56": [4.54, 2.0, 10.04], "O60": [3.59, 6.84, 1.7], "O61": [8.77, 4.38, 7.65], "O63": [4.16, 1.05, 5.65], "O65": [2.55, 9.82, 8.54], "O66": [7.92, 4.57, 4.56], "O67": [2.12, 5.39, 9.11], "O68": [7.0, 3.55, 9.63], "O69": [0.87, 1.71, 2.18], "O72": [5.78, -0.41, 9.02], "O73": [1.27, 8.33, 10.64], "O74": [10.77, -0.49, 3.12], "O75": [5.81, 5.45, -0.03], "O77": [5.48, 5.06, 2.71], "O79": [2.38, 10.65, 0.17], "O80": [8.06, 10.58, 3.61], "O81": [8.85, 0.14, 9.48], "O82": [6.42, 9.77, 0.26], "O84": [7.63, 8.29, 2.24], "O85": [10.56, 4.63, 5.47], "O87": [10.12, 5.81, 3.0], "O89": [9.56, 8.87, 7.73], "O90": [6.29, 7.66, 6.39], "O92": [8.67, 4.31, 0.56], "O93": [3.59, 7.11, 7.43], "O94": [5.94, 5.16, 7.7], "O95": [3.69, 1.4, 2.28], "O96": [3.31, 4.41, 0.53], "O97": [6.57, 8.18, 8.9], "O98": [9.89, 0.42, 6.57], "O99": [8.46, 6.18, 10.04], "O101": [4.67, 5.73, 5.29], "O103": [6.3, 2.17, 1.15], "O104": [12.79, 5.25, 2.8], "O105": [6.14, 2.03, 3.87], "Ag106": [6.61, 7.37, 0.55]}}, {"charge": "0", "unpaired_electrons": 1, "carriers": "on or beside the defect", "formation_energy_in_r2scan_ev": 3.14, "bonds_of_the_added_Ag": "O at 2.35, O at 2.41, O at 2.53, La at 3.11, La at 3.18 Å", "atoms_with_most_spin": [{"atom": "Ag106", "spin": 0.38}, {"atom": "O75", "spin": 0.1, "from_the_added_atom_angstrom": 2.4, "bonds": "Al at 1.77, Al at 1.79, Ag at 2.35, La at 2.58 Å"}, {"atom": "La35", "spin": 0.1, "from_the_added_atom_angstrom": 3.2, "bonds": "O at 2.38, O at 2.44, O at 2.53, O at 2.56, O at 2.69, O at 2.75, O at 2.86, Ag at 3.18 Å"}], "unpaired_electrons_tried_in_either_method": [1], "starts": {"HSE06": 2, "r²SCAN": 19}, "largest_force_ev_per_angstrom": 0.024, "relaxed_positions_of_atoms_that_moved_over_0.15_angstrom": {"Al3": [4.52, 5.27, 1.27], "Al4": [5.47, 1.4, 2.41], "Al6": [6.12, 9.21, 7.6], "Al9": [7.16, 3.86, 7.85], "Al12": [5.79, 9.09, 10.13], "Al13": [5.11, 6.48, 6.84], "Al16": [7.54, 4.82, 10.66], "Al17": [8.91, 10.48, 7.78], "Al18": [7.45, 10.06, 1.9], "Al19": [12.09, 1.2, 9.39], "Al21": [2.6, 9.29, 10.25], "La22": [2.15, 1.14, 4.1], "La24": [2.41, 2.02, 0.32], "La27": [9.12, 2.66, 5.87], "La29": [11.46, 3.39, 2.14], "La30": [7.46, 3.72, 2.4], "La32": [8.36, 6.89, 7.73], "La33": [3.85, 0.75, 8.12], "La34": [4.37, 4.19, 9.46], "La35": [6.38, 6.9, 4.1], "La36": [6.82, 1.23, 10.34], "La37": [4.04, 9.62, 1.61], "La39": [5.93, 10.82, 4.98], "O44": [7.38, 10.23, 6.89], "O48": [9.43, 2.41, 3.21], "O51": [6.93, 2.51, 6.78], "O52": [4.19, 8.64, 10.66], "O53": [5.91, 10.73, 2.5], "O55": [2.65, 3.35, 4.73], "O56": [4.57, 1.95, 9.99], "O58": [11.37, 0.77, 10.98], "O60": [3.45, 6.62, 1.68], "O61": [8.78, 4.35, 7.57], "O63": [4.19, 1.03, 5.58], "O67": [2.15, 5.36, 9.07], "O68": [7.01, 3.52, 9.55], "O69": [0.97, 1.86, 2.18], "O72": [5.78, -0.51, 9.12], "O75": [5.82, 5.22, 0.04], "O77": [5.19, 4.78, 2.83], "O79": [2.33, 10.64, 0.17], "O80": [8.18, 10.8, 3.67], "O82": [6.55, 9.63, 0.32], "O84": [8.09, 8.49, 2.45], "O85": [10.52, 4.59, 5.44], "O88": [1.74, 1.66, 9.24], "O89": [9.54, 8.85, 7.95], "O90": [6.29, 7.69, 6.4], "O92": [8.72, 4.2, 0.44], "O93": [3.58, 7.12, 7.44], "O94": [5.95, 5.16, 7.67], "O95": [3.78, 1.16, 2.2], "O96": [3.29, 4.28, 0.42], "O97": [6.49, 8.07, 8.91], "O99": [8.47, 6.13, 9.99], "O101": [4.66, 5.78, 5.3], "O102": [8.72, 0.25, 1.14], "O105": [6.19, 2.05, 3.86], "Ag106": [6.45, 7.3, 0.94]}}, {"charge": "−1", "unpaired_electrons": 0, "carriers": "on or beside the defect", "lowest_of_the_charges_tried_at_fermi_levels": "above 3.68 eV", "formation_energy_in_r2scan_ev": 5.75, "correction_included_in_hse06_ev": -0.15, "bonds_of_the_added_Ag": "O at 2.46, Al at 2.78, Al at 2.98, Al at 3.03, La at 3.12, La at 3.15, La at 3.35 Å", "unpaired_electrons_tried_in_either_method": [0], "starts": {"HSE06": 1, "r²SCAN": 19}, "largest_force_ev_per_angstrom": 0.028, "relaxed_positions_of_atoms_that_moved_over_0.15_angstrom": {"Al2": [2.89, 8.87, 4.24], "Al3": [4.47, 5.26, 1.21], "Al4": [5.56, 1.33, 2.39], "Al5": [9.36, 0.78, 2.86], "Al6": [6.11, 9.2, 7.56], "Al9": [7.14, 3.82, 7.74], "Al12": [5.77, 9.12, 10.08], "Al13": [5.08, 6.46, 6.8], "Al16": [7.48, 4.8, 10.57], "Al18": [7.43, 10.01, 1.63], "Al21": [2.61, 9.27, 10.26], "La22": [2.19, 1.11, 4.13], "La23": [10.49, 4.49, 9.69], "La24": [2.51, 1.95, 0.33], "La25": [9.74, 9.26, 4.47], "La27": [9.04, 2.53, 5.7], "La29": [11.5, 3.34, 2.14], "La30": [7.4, 3.77, 2.3], "La32": [8.35, 6.88, 7.68], "La33": [3.83, 0.74, 8.05], "La34": [4.35, 4.17, 9.41], "La35": [6.34, 6.92, 4.08], "La36": [6.81, 1.22, 10.26], "La37": [4.1, 9.58, 1.64], "La39": [6.05, 10.92, 5.01], "La41": [4.94, 3.32, 5.38], "O44": [7.42, 10.19, 6.91], "O45": [4.6, 9.63, 6.81], "O48": [9.42, 2.51, 3.1], "O51": [6.88, 2.43, 6.7], "O52": [4.21, 8.63, 10.67], "O56": [4.56, 1.93, 9.94], "O58": [11.38, 0.82, 11.04], "O60": [3.34, 6.57, 1.62], "O61": [8.74, 4.32, 7.41], "O63": [4.21, 1.04, 5.54], "O67": [2.1, 5.32, 9.02], "O68": [7.0, 3.49, 9.44], "O69": [1.04, 1.81, 2.17], "O72": [5.73, -0.51, 9.02], "O73": [1.28, 8.25, 10.67], "O74": [10.85, -0.08, 3.02], "O75": [5.76, 5.08, -0.02], "O77": [5.11, 4.77, 2.78], "O79": [2.34, 10.59, 0.19], "O80": [8.37, 11.25, 4.21], "O82": [6.52, 9.94, 0.13], "O84": [8.39, 8.86, 2.52], "O85": [10.49, 4.58, 5.35], "O87": [10.03, 5.8, 2.94], "O88": [1.76, 1.67, 9.29], "O89": [9.56, 8.84, 7.96], "O90": [6.28, 7.67, 6.4], "O92": [8.65, 4.18, 0.35], "O93": [3.57, 7.09, 7.43], "O95": [3.88, 1.04, 2.2], "O96": [3.24, 4.25, 0.37], "O97": [6.48, 8.07, 8.9], "O99": [8.43, 6.07, 9.87], "O101": [4.62, 5.8, 5.26], "O102": [8.72, 0.29, 1.2], "O103": [6.33, 2.11, 1.08], "O105": [6.2, 2.09, 3.81], "Ag106": [6.4, 7.24, 0.98]}}]}